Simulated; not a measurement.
{"step": "AlH3(N(CH3)3)* → AlH3* + N(CH3)3*", "covered_by": "acac*, 3 in the cell, or 1.9 a nm²", "abbreviations": {"acac": "acetylacetonate, C5H7O2"}, "face": "Rh(111)", "about": "Part of a network of reactions for the thermal atomic layer deposition of Rh on itself. The slab was cut from the crystal at rev-vdW-DF2's lattice (a = 3.811 Å), and is 6.6 Å thick, with its lowest 50% of atoms held. In rev-vdW-DF2's tests of this slab with Cl, CO and an adatom, a finer k-mesh than the energies' moved an energy of adsorption by up to 0.01 eV (0.6%), a wider cell (where the site was the same) by 0.04 eV (2.1%), and more held layers by 0.06 eV (3.0%), where the percentages are of those energies' mean size. The clean slab has no moment in rev-vdW-DF2, but r²SCAN+rVV10 has a magnetic state that is 3 meV an atom lower, which isn't used.", "method": "Plane-wave PAW DFT in our DFT code. rev-vdW-DF2 made the structures and vibrations, from starts that learned potentials proposed, and r²SCAN+rVV10, optB88-vdW and RPBE are single points on those structures. optB88-vdW is close kin to rev-vdW-DF2, so their agreement shows little. RPBE has no dispersion, so it binds large fragments too weakly, to the slab and to each other. A star marks what is adsorbed. Energies are electronic, with no zero-point energy unless they say so. PET-MAD ran with D3 dispersion. The slab is Rh100, with its lowest 50 atoms held, in a cell of 1.57 nm² by 27.5 Å, with a dipole correction. Its k-mesh is 2×2 shifted for structures and 3×3 for energies, which are extrapolated from a Gaussian smearing of 0.2 eV. Each energy had a search for lower electronic states. rev-vdW-DF2's also tested for a magnet, and the other methods have spin only where it found one. In a bond or a structure the slab's atoms are marked (s) and the layer's (l), and z is from the slab's highest atom under the layer alone. Atoms count as bonded within 1.22 times the sum of their covalent radii plus 0.1 Å, and hollows of different stacking aren't told apart. Wavenumbers are with the slab held still, so by the reduced mass the stretch of a bond to one of its atoms is too low, by up to about half where that atom is much the lighter. The layer is held still too, so the stretch of a heavy atom's bond to one of its light atoms can be several times too low. The layer's copies are spectators, and whatever the equation names is added to them. Every structure has that same count, which stay whole on the slab but are arranged anew, and its energy is taken against the layer alone, as its own search arranged it, which needn't be the lowest way. What is added can squeeze the spectators into the rest of a small cell, which can cost more than on a wide face at this coverage. Only a metal atom that is added, bare or in a complex, may bond to spectators, and not if one of its ligands is their like. Any other bond to one counts as another species, and so as another step. Whether such a layer would form, or last at a process's temperature, isn't tested here. Each reactant and product is at its lowest found, in a cell of its own with the whole layer. But AlH3(N(CH3)3)* was sought by landing the free molecule, so a lower form may lie behind a barrier. A path may pass through such a form, and the values still count from the given one.", "the_layer_alone_in_rev-vdW-DF2": {"copies_by_their_bonds": {"C to 1 Rh (×3); O to 1 Rh; O to 2 Rh": 3}}, "search": "The learned potential PET-MAD began 36 scans and 80 guesses with the bonds half made, tried tops in 80 further arrangements of the spectators, and refined the lowest. DFT tried 1 of its lowest paths, and a lower one may exist. Moves between sites, of the spectators too, are taken to be faster than the step.", "known_errors": ["Against 15 barriers of small molecules on Ru, Rh, Ir and NiAl, derived from measurements (three are those of functionals that match molecular beams, one of them RPBE), the mean absolute error was 0.41 eV (46% of the mean size) in rev-vdW-DF2, 0.50 (55%) in r²SCAN+rVV10, 0.35 (39%) in optB88-vdW and 0.16 (18%) in RPBE. On average rev-vdW-DF2 put the 7 from the gas 0.56 eV (77%) too low, the 5 splittings on the surface 0.29 eV (31%) too low and the 3 recombinations 0.28 eV (22%) too high. In rev-vdW-DF2, 29 differences between them of over 0.2 eV (0.87 on average) were 58% off, and 86% had the right sign. So rev-vdW-DF2 missed our pass mark (0.2 eV and 25%, with differences under 50% off and 85% right in sign). RPBE met it. Trends between faces are barely tested. No measured case had a halogen, a precursor or a large ligand, or was on Mo or a silicide.", "In all 26 whole reactions that were checked against tabulated enthalpies (of metal halides, carbonyls and RuO₄), all four methods put the way from the gaseous precursor to the film too far uphill, by a mean 1.6 to 1.9 eV a molecule (47% to 57% of the mean size). Their spread doesn't show this error, and how it's shared among the steps is unknown.", "That check is of clean faces. Among spectators only two values were checked, water's binding among O on Ru and CO's barrier to burning among O on Rh (with 0.44 of a layer, against the measured 0.5), and the mean absolute error was 0.18 eV (20% of the mean size) in rev-vdW-DF2, 0.33 (37%) in r²SCAN+rVV10, 0.18 (21%) in optB88-vdW and 0.27 (30%) in RPBE. These are too few for a pass.", "A lower arrangement may exist. A fragment that is no step's reactant has seldom had such a start.", "Of 161 random states and tops on covered faces, a search twice as long from another seed found one lower by over 0.1 eV for 29 (18%), by 1.12 eV at most, and only a higher one for 25. It found one for 1 of the 2 that had none.", "In 14 random cases with no spin in the narrower cells, VASP's r²SCAN+rVV10 gave the saddles' heights over their two ends within 0.008 eV of this program's on average (1.0% of their mean size), and 0.04 eV at worst."], "outcome": "On the lowest proposed path DFT couldn't converge this step's saddle, so the barrier is only an estimate, which may be too high or too low. The top is no stationary point: DFT relaxed it with its reacting coordinates held where PET-MAD's path was highest, and with springs on any other bond within the adsorbate that was about to part. ", "top_above_the_reactants_eV": {"clean": {"rev-vdW-DF2": 1.49, "r²SCAN+rVV10": 1.61, "optB88-vdW": 1.45, "RPBE": 1.54}}, "top_above_the_free_molecule_eV": {"clean": {"rev-vdW-DF2": -2.53, "r²SCAN+rVV10": -3.04, "optB88-vdW": -2.38, "RPBE": -1.3}}, "entrance": "PET-MAD pressed the molecule through the layer onto the slab and lifted it off in several ways, and DFT relaxed only the highest point of the lowest one or two, with the height of its centre held and springs that keep its bonds from stretching far, which can raise it. A point whose layer then moved by over 0.8 Å is passed over, so the easiest way in may be lower. It lay 4.2 Å from the slab, and at -0.33 eV against the free molecule in rev-vdW-DF2. So no clear barrier over the gas was seen, but the potential may hide one further in. The layer moved by up to 0.3 Å in that relaxation, so a point further in may lie higher.", "in_rev-vdW-DF2": {"apart": {"AlH3(N(CH3)3)*": "Al to 3 Rh; H to 1 Rh (×3)"}, "at_the_top": {"bonds_to_the_slab_Å": {"Al1–Rh(s)": [2.37, 2.37, 2.48], "H15–Rh(s)": [1.7], "H16–Rh(s)": [1.69], "H17–Rh(s)": [1.66]}, "own_bonds_Å": {"C2–N6": 1.46, "N6–C7": 1.46, "N6–C11": 1.46, "Al1–H15": 1.79, "Al1–H16": 1.79, "Al1–H17": 1.84}, "bader_charge_e": 0.84, "bader_charges_e": {"Al1": 1.93, "C2": 0.33, "N6": -0.96, "C7": 0.3, "C11": 0.32}, "work_function_eV": {"the_layer_alone": 4.37, "with_it": 4.07}, "to_the_nearest_spectators_Å": ["H14–H(l) 2.50", "Al1–H(l) 2.59", "Al1–O(l) 3.72"]}}, "notes": ["Some of the clean face's values are from a cell of another width."], "doubts": ["Some of these results are doubtful; see the notes after them."], "notes_on_the_results": {"doubts": ["On PET-MAD 19 of 56 starts of AlH3(N(CH3)3)* broke up, so it may split where it reaches the slab, as most of those starts put it in a ready hole in the layer. Its state is only the lowest that stayed whole.", "On PET-MAD 73 of 112 starts of AlH3(N(CH3)3)* on the clean face broke up, so it may split as it lands. Its state is only the lowest that stayed whole."]}, "run_times": ["a search for a fragment's layers with the learned potential PET-MAD (226 atoms): 5,466 s on 16 vCPUs (AMD EPYC).", "anneals by molecular dynamics, and relaxations with a learned potential, and not DFT (142 atoms): 129 s on one shared H100.", "relaxations with a learned potential, and not DFT (142 atoms): 2 s on one shared H100.", "rev-vdW-DF2 relaxation of a slab in our DFT code, 4 runs (142 atoms): 173 to 250 s each on 16 vCPUs (AMD EPYC).", "a run of our DFT code that needed more memory, 2 runs (142 to 159 atoms): 953 to 1,113 s each on 16 vCPUs (AMD EPYC, Intel Xeon).", "rev-vdW-DF2 single point on a slab in our DFT code, with a search for lower electronic states, 2 runs (142 to 159 atoms): 484 to 568 s each on 32 vCPUs (AMD EPYC).", "a search for a fragment's poses with the learned potential PET-MAD (117 atoms): 1,973 s on 16 vCPUs (Intel Xeon).", "a search for a step's saddles with the learned potential PET-MAD, 2 runs (117 to 159 atoms): 5,937 to 8,015 s each on 16 vCPUs (AMD EPYC, Intel Xeon).", "a search for a fragment's poses among spectators with the learned potential PET-MAD (159 atoms): 1,973 s on 16 vCPUs (AMD EPYC).", "rev-vdW-DF2 search for a saddle and its ends in our DFT code, with the learned potential PET-MAD choosing the steps (159 atoms): 9,656 s on 16 vCPUs (AMD EPYC).", "r²SCAN+rVV10 single point on a slab in our DFT code, with a search for lower electronic states, 2 runs (142 to 159 atoms): 401 to 791 s each on 16 vCPUs (AMD EPYC, Intel Xeon).", "optB88-vdW single point on a slab in our DFT code, with a search for lower electronic states, 2 runs (142 to 159 atoms): 140 to 306 s each on 16 vCPUs (AMD EPYC, Intel Xeon).", "RPBE single point on a slab in our DFT code, with a search for lower electronic states, 2 runs (142 to 159 atoms): 102 to 224 s each on 16 vCPUs (AMD EPYC, Intel Xeon).", "rev-vdW-DF2 single point on a slab in our DFT code, with a search for lower electronic states (142 atoms): 120 s on 16 vCPUs (Intel Xeon).", "rev-vdW-DF2 force constants of an adsorbate by finite differences in our DFT code, 3 runs (159 atoms): 1,332 to 1,677 s each on 16 vCPUs (AMD EPYC)."]}